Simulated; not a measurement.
{"formula": "CoCu3Al4", "space_group": "P4/mmm", "property": "surface energy and work function", "of": {"face": "(1 0 0)", "terminations": ["CoCu3, with 4 Al at 1.46 Å beneath it as cut", "4 Al, with CoCu3 at 1.46 Å beneath it as cut"]}, "method": {"name": "r²SCAN on a slab", "program": "dft", "known_error": "In our r²SCAN tests on four faces of Fe and Ni, work functions were 0.25 to 1.0 eV too low, and Fe's mean surface energy matched measurement; other magnets' are untested."}, "notes": ["The slab was started in the crystal's magnetic order, and no other was tried at the face.", "The surface stress is rough: in our test on one face of a metal, it went from 0.8 to 1.9 N/m with the mesh and the thickness.", "The moments are sizes, for each element's outermost atoms, however deep those lie. Each is within a sphere whose radius is about 0.4 of its atom's shortest bond, so a change in that bond at the face changes the value by that alone.", "The cut breaks 34.9 Cu–Al (2.54 to 2.57 Å), 11.6 Al–Al (2.91 Å), 11.6 Co–Al (2.46 Å) and 8.7 Cu–Cu (2.91 Å) bonds per nm², for the two new faces together.", "The slab's two sides differ, so its energy and stress are their means, and any pair of numbers is in the order of the terminations.", "The slab is bare and stoichiometric. A learned potential (PET-OMat) chose its cut and starting positions, from which r²SCAN relaxed it, with its middle held. A reconstruction may have been missed, and no other thickness was tried.", "The remaining notes are on the crystal's structure and ground state.", "r²SCAN puts the magnetic metals Cr, Fe and Co too low in energy beside many of their compounds, so one that has been made can seem unstable, most of all where that element is among its competing phases.", "r²SCAN can give a metal moments that are too large, or that the real one lacks, and can choose the wrong order."], "values": {"mean_surface_energy_J_per_m2": 1.92, "work_function_eV": [4.31, 4.29], "mean_tensile_surface_stress_averaged_over_directions_N_per_m": 2.6, "outer_atoms_move_out_from_slab_middle_A": [{"Co": 0.04, "Cu": -0.07}, {"Al": {"least": -0.08, "greatest": 0.14}}], "moment_within_spheres_of_topmost_atoms_μB": [{"Co": 1.69}, {"Co": 1.07}], "their_moment_within_spheres_in_the_crystal_μB": [{"Co": 0.88}, {"Co": 0.88}]}, "structure": {"cell": {"a": 2.915, "c": 11.791}, "sites": [["Co", "1a", 0, 0, 0], ["Cu", "1b", 0, 0, 0.5], ["Cu", "2g", 0, 0, 0.2444], ["Al", "2h", 0.5, 0.5, 0.1145], ["Al", "2h", 0.5, 0.5, 0.3708]], "relaxed_in": "r²SCAN", "starting_structure": "a calculated one from the Alexandria database", "slab": {"atoms": 64, "thickness_A": 11.7, "surface_cell": {"a": 2.91, "b": 23.58, "gamma": 90.0}}}, "ground_state": {"method": "r²SCAN", "program": "dft", "energy_above_hull_meV_per_atom": 21, "magnetic_order": "antiferromagnetic"}, "notes_on_the_results": {"notes": ["Another cut of this face gives 1.9 J/m², as the mean of its two sides."]}, "run_times": {"this_property": ["The learned potential PET-OMat, first guess at the structure, which DFT may not use (16 atoms): 12 s on 4 vCPUs (AMD EPYC).", "The learned potential PET-OMat, screening and relaxations of candidate slabs, 4 runs: from 10 s (at most 130 atoms) to 2.1 min (at most 96 atoms, 12 faces) on 16 vCPUs, summing to 4.2 min.", "r²SCAN relaxation in a fixed cell, 5 runs (spin-polarised, cell with vacuum): from 27 s (16 atoms, 169 k-points, 4 steps) to 11 min (64 atoms, 26 k-points, 6 steps) on 16 vCPUs, summing to 23 min.", "r²SCAN single point, 9 runs (spin-polarised): from 16 s (16 atoms, 1,083 k-points) to 5.0 min (96 atoms, 38 k-points, cell with vacuum) on 16 vCPUs, summing to 17 min.", "Together these used 12 vCPU-hours.", "These runs were for 5 cuts of its faces together."]}}